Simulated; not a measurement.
{"formula": "WFe4Rh", "space_group": "F-43m", "property": "magnetocrystalline anisotropy and orbital moments", "method": {"name": "r²SCAN with spin–orbit coupling, by second variation with a local stand-in for r²SCAN's exchange–correlation kernel in the spins' response", "program": "dft", "known_error": "We haven't tested its orbital moments against measurements."}, "notes": ["Orbital moments are means over a site's atoms, within atomic spheres, in second variation, and positive where parallel to the atom's spin.", "The finest k-mesh has 512 points, with 53 empty bands and a smearing of 0.1 eV.", "The remaining notes are on the crystal's structure and ground state.", "r²SCAN puts the magnetic metals Cr, Fe and Co too low in energy beside many of their compounds, so one that has been made can seem unstable, most of all where that element is among its competing phases.", "The magnetic orders were compared without spin–orbit coupling, which is strong on W, and can change which is lowest.", "r²SCAN can give a metal moments that are too large, or that the real one lacks, and can choose the wrong order."], "values": {"anisotropy_constant_MJ_per_m3": null, "spin_magnetisation_T": 1.43, "orbital_moments_μB": {"spins along a": {"W": -0.058, "Fe": 0.082, "Rh": 0.059}}}, "structure": {"cell": {"a": 6.691}, "sites": [["W", "4a", 0, 0, 0], ["Fe", "16e", 0.6256, 0.6256, 0.6256], ["Rh", "4c", 0.25, 0.25, 0.25]], "relaxed_in": "r²SCAN", "starting_structure": "a calculated one from the Alexandria database"}, "ground_state": {"method": "r²SCAN", "program": "dft", "energy_above_hull_meV_per_atom": 179, "magnetic_order": "ferrimagnetic"}, "notes_on_the_results": {"notes": ["Spin–orbit coupling is added to the collinear state by second variation. In r²SCAN the spin moments within atomic spheres are W −0.79, Fe 2.52, Rh 0.47 μB.", "The crystal and its order are cubic, so to second order in the coupling no direction is favoured. The fourth-order constant that is left isn't calculated. In a metal it is usually some hundredths of a MJ/m³, but can be much more where an atom has a large orbital moment."]}, "run_times": {"this_property": ["r²SCAN single point with force-theorem magnetic anisotropy (6 atoms, 8×8×8 k-mesh, spin-polarised): 40 s on 4 vCPUs (AMD EPYC)."]}}